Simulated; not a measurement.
{"formula": "MgHfN2", "space_group": "I4_1/amd", "property": "point defect", "of": {"defect": "Nb on Hf's site"}, "method": {"name": "HSE06 supercell at one k-point, with the atoms held where r²SCAN left them after a search in PBEsol, and corrected for its size", "program": "VASP 6.6.1, with our DFT code for the band gap and the permittivities, and pydefect 0.10.1 for the correction", "known_error": "Twenty donors' levels were 0.13 eV from measured ones on average, but the eight deeper than 0.1 eV were 0.3 off and the worst 1.2."}, "notes": ["Charges from +1 to −1 were calculated, in a supercell of 80 atoms whose images lie 9.9 Å apart. There, at one mean-value k-point, away from Γ, VASP relaxed nine defect structures with PBEsol, and then, with r²SCAN, the best at each charge that the defect held. A relaxation stops, often at its first step in the second functional, once it is predicted to gain under 4 meV more in the first or 8 meV in the second, and that gain is counted. One that runs out of steps may have up to 50 meV left. The size correction (after Kumagai and Oba) uses a static permittivity of 38 to 46 by axis.", "Only the nearest neighbours are listed, so longer bonds may be left out.", "A shallow level's depth isn't the hybrid's own, since the model takes its mass and permittivity from the study in r²SCAN.", "The remaining notes are on the crystal's structure and ground state.", "The gap in r²SCAN is typically 20 to 30% too narrow, by our tests."], "values": {"host_band_gap_eV": 1.78, "stable_charges": [1, 0], "further_charges_may_be_stable": true, "transition_levels": [{"charges": "+1/0", "above_valence_band_eV": 1.78, "below_conduction_band_eV": 0.0, "kind": "shallow donor"}]}, "structure": {"origin_choice": 2, "cell": {"a": 4.418, "c": 9.142}, "sites": [["Mg", "4a", 0, 0.75, 0.125], ["Hf", "4b", 0, 0.25, 0.375], ["N", "8e", 0, 0.25, 0.1353]], "relaxed_in": "r²SCAN", "starting_structure": "a calculated one from the Open Quantum Materials Database"}, "ground_state": {"method": "r²SCAN", "program": "our DFT code", "energy_above_hull_meV_per_atom": 0, "magnetic_order": "none"}, "notes_on_the_results": {"notes": ["VASP then ran HSE06 on three of the defect's structures and on the perfect cell, with the atoms held. Those are the states that were stable in r²SCAN or might become so, and the hybrid hasn't tested any other charge. The valence-band top is the perfect cell's highest level, moved by r²SCAN's step from its k-point to the true top, and the gap of 1.8 eV is HSE06's by our DFT code. These values leave out spin–orbit coupling, which narrows the ground state's gap by 0.06 eV.", "As the Fermi level rises through the gap, the defect's charge goes from +1 to 0. (+1/0) is shallow: no deeper state of its electron was found, and a hydrogen-like model with a calculated band mass of 0.28 free-electron masses binds it by under 0.01 eV. No negative state was found to be stable in the gap (but no starting structure put a second electron into the first one's distortion).", "Counting from the valence-band top, the study from r²SCAN's energies, in the same gap, has (+1/0) at 1.75 eV. That study's energy at a charge of 0 isn't plain r²SCAN's, whose self-interaction tends to spread a carrier. The trapped electron's energy is taken from its orbital, as calculated in the same structure without that carrier.", "At a charge of +1, it has 6 N at 2.14 to 2.18 Å, where Hf had 6 N at 2.20 Å.", "Where Nb has a partly filled d or f shell, its levels are less sure, since its structures and spins are r²SCAN's, and a hybrid too can misplace such a shell. At a charge of −1 the extra electrons spread widely from each of the search's usual starting structures that settled in PBEsol, whose conduction band lies too low. So four distorted starting structures were relaxed again at a k-point where that band lies 0.60 eV higher. The lowest structure that kept those electrons localised wasn't the best at that charge back at the usual k-point. A DX centre isn't ruled out."]}, "run_times": {"this_property": ["Our DFT code, r²SCAN single point (8 atoms, 5×5×5 k-mesh): 7 s on 4 vCPUs (AMD EPYC).", "Our DFT code, HSE06 single point (8 atoms, 6×6×6 k-mesh): 21 s on 16 vCPUs (AMD EPYC).", "Our DFT code, r²SCAN single point with band energies (8 atoms, 245 k-points, bands at 4 k-points): 7 s on 4 vCPUs (AMD EPYC).", "Our DFT code, r²SCAN DFPT Γ-point phonons, permittivity and Born charges with their ground state (8 atoms, 245 k-points, further k-points of its own for the field's response): 14 s on 16 vCPUs (AMD EPYC).", "pydefect, finite-size charge corrections, 15 runs: 2 to 4 s each on 4 vCPUs, summing to 36 s.", "Its runs, timed or not, include those on the perfect crystal, and the semilocal search for the defect's structures."]}}